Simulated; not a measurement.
{"formula": "TiFeRhGa", "space_group": "F-43m", "property": "lattice thermal conductivity", "of": {"temperature_K": 600}, "method": {"name": "the phonons' Boltzmann equation with three-phonon, four-phonon and isotope scattering but none by electrons or spins, and wave-like tunnelling between branches, on forces from r²SCAN", "program": "The DFT code, phono3py 4.13 and FourPhonon 1.3, with our own scripts for the force constants", "known_error": "In our test of r²SCAN near 300 K on 44 crystals that are bonded in three dimensions, it lay typically 13% above single crystals' measured values and 50% above polycrystals', and one in ten was off by a factor of 2. None of those was a metal or a magnet, or held hydrogen."}, "notes": ["The crystal is taken as perfectly ordered, and any mixing of its elements on one kind of site, as in a solid solution, would usually lower the conductivity, and greatly if their masses differ widely.", "The conductivity is a mean over directions, for the perfect lattice as it is at 0 K, whether or not that survives to this temperature.", "The force constants were fitted to the forces in 62 randomly displaced supercells, without the long-range forces of Born charges, which need a gap.", "In r²SCAN the crystal has no gap, or one of under 0.1 eV. Heat that electrons carry, which is most of a good metal's, is left out, and so is their scattering of phonons. In our test, InAs, InSb and black phosphorus, whose calculated gaps are under 0.1 eV, came within 13% of their measured conductivities. Cu, TiC and θ-TaN came within 15% of the lattice's part in published calculations that have that scattering, but W was 4 times as high. Al was about 2 to 3.5 times as high as published even without it. TiN, HfN, TaC and NbC, which were checked for their high values, were 4 to 9 times as high as published lattice parts.", "The strongest bonds set the cubic forces' share, which says little of a loosely held atom.", "The carriers' medians are weighted by the heat that each mode carries, and that of the free path needn't be the product of the other two. These medians follow whichever modes still carry the heat, so more scattering can raise them.", "Branches are counted from the lowest at each wavevector.", "The phonons' mesh has 3,375 wavevectors, and a listed mode's share of the heat is that of all its equivalent wavevectors together. The modes nearest Γ also stand for the longer waves that the mesh misses, so their shares, and those of the lowest frequencies, depend on the mesh.", "Tunnelling between branches is in the conductivity, and is left out of the shares of the heat and of the medians.", "The grains' walls are taken to scatter every phonon.", "The heat capacity and the diffusivity too are the vibrations' alone.", "The supercells' electrons are smeared by 0.2 eV, which weakens any anomaly that comes from the Fermi surface.", "Wavevectors q are in the reciprocal axes of the conventional cell.", "The remaining notes are on the crystal's structure and ground state.", "r²SCAN puts the magnetic metals Cr, Fe and Co too low in energy beside many of their compounds, so one that has been made can seem unstable, most of all where that element is among its competing phases.", "r²SCAN can give a metal moments that are too large, or that the real one lacks, and can choose the wrong order."], "caution": "Some of these results are doubtful; see the notes after them.", "values": {"conductivity_W_per_m_K": 9.5, "isotopically_pure_conductivity_W_per_m_K": 9.8, "conductivity_in_100_nm_grains_W_per_m_K": 7.6, "frequency_below_which_heat_is_carried_in_100_nm_grains_cm-1": {"50%": 125, "90%": 227}, "percent_of_heat_by_the_lowest_three_branches_in_100_nm_grains": 66, "lattice_thermal_diffusivity_mm2_per_s": 3.1, "isochoric_heat_capacity_MJ_per_m3_K": 3.09, "heat_carriers": {"median_free_path_nm": 13, "median_speed_km_per_s": 2.9, "median_lifetime_ps": 5.4, "percent_of_heat_capacity_that_carries_half_the_heat": 3.6}, "frequency_below_which_heat_is_carried_cm-1": {"50%": 114, "90%": 222}, "percent_of_heat_by_frequency_cm-1": {"0 to 25": 4, "25 to 50": 12, "50 to 75": 11, "75 to 100": 13, "100 to 125": 16, "125 to 150": 10, "150 to 175": 5, "175 to 200": 10, "200 to 225": 10, "225 to 250": 5, "over 250": 4}, "percent_of_heat_by_branch": {"1": 23, "2": 21, "3": 28, "4": 4, "5": 7, "6": 5, "7 to 12": 12}, "modes_that_carry_the_most_heat": [{"branch": 3, "at": "q = (1/15, 1/15, 1/15)", "equivalent_wavevectors": 8, "frequency_cm-1": 41, "speed_km_per_s": 6.2, "lifetime_ps": 23, "percent_of_heat": 3.2}, {"branch": 3, "at": "q = (1/5, 1/15, 1/15)", "equivalent_wavevectors": 24, "frequency_cm-1": 75, "speed_km_per_s": 5.8, "lifetime_ps": 9.3, "percent_of_heat": 2.4}, {"branch": 2, "at": "q = (1/15, 1/15, 1/15)", "equivalent_wavevectors": 8, "frequency_cm-1": 22, "speed_km_per_s": 3.4, "lifetime_ps": 54, "percent_of_heat": 2.2}, {"branch": 1, "at": "q = (1/15, 1/15, 1/15)", "equivalent_wavevectors": 8, "frequency_cm-1": 22, "speed_km_per_s": 3.4, "lifetime_ps": 54, "percent_of_heat": 2.2}, {"branch": 3, "at": "q = (2/15, 0, 0)", "equivalent_wavevectors": 6, "frequency_cm-1": 45, "speed_km_per_s": 5.9, "lifetime_ps": 24, "percent_of_heat": 2.1}, {"branch": 3, "at": "q = (1/3, 1/5, 1/15)", "equivalent_wavevectors": 48, "frequency_cm-1": 128, "speed_km_per_s": 4.8, "lifetime_ps": 5.9, "percent_of_heat": 1.8}, {"branch": 3, "at": "q = (2/15, 2/15, 0)", "equivalent_wavevectors": 12, "frequency_cm-1": 65, "speed_km_per_s": 6.0, "lifetime_ps": 12, "percent_of_heat": 1.7}, {"branch": 3, "at": "q = (4/15, 2/15, 2/15)", "equivalent_wavevectors": 24, "frequency_cm-1": 109, "speed_km_per_s": 5.2, "lifetime_ps": 8.0, "percent_of_heat": 1.5}], "heat_capacity_weighted_anharmonic_linewidth_percent_of_frequency": 0.73, "cubic_forces_at_classical_thermal_displacements_percent_of_harmonic": 17, "four_phonon_percent_of_heat_carrying_phonons_scattering": 14, "tunnelling_percent_of_conductivity": 1}, "structure": {"cell": {"a": 5.943}, "sites": [["Ti", "4a", 0, 0, 0], ["Fe", "4c", 0.25, 0.25, 0.25], ["Rh", "4d", 0.75, 0.75, 0.75], ["Ga", "4b", 0.5, 0.5, 0.5]], "relaxed_in": "r²SCAN", "starting_structure": "a calculated one from the Open Quantum Materials Database"}, "ground_state": {"method": "r²SCAN", "program": "dft", "energy_above_hull_meV_per_atom": 26, "magnetic_order": "antiferromagnetic"}, "notes_on_the_results": {"notes": ["The forces are those of the antiferromagnetic state that was calculated, at 0 K. Its spins then have less symmetry than the crystal, so the fit averages the force constants over their domains, and misses the harmonic forces by 1.2%. Heat that the spins carry is left out, and so is their scattering of phonons. That scattering would lower the lattice's part, above all where the spins are disordered.", "The conductivity would be 25% higher without four-phonon scattering, and 2% lower in the relaxation-time approximation.", "Our own correction for the longest sound waves, which phono3py's mesh samples poorly, gives 6% of the conductivity.", "By the fitted force constants, the lowest optical mode at Γ is 221 cm⁻¹, with 71% of its kinetic energy on Ga and 25% on Rh; and the lowest mode of the waves that double the cell, at L, is 129 cm⁻¹, moving the atoms mostly across the wavevector, with 59% of its kinetic energy on Rh, 30% on Ga and 10% on Ti. A mode can be low because its atoms are heavy, so these shares needn't show which atom is held most loosely.", "A separate calculation of its harmonic spectrum, by frozen waves, found no imaginary mode at its own wavevectors."]}, "run_times": {"this_property": ["Drawing of randomly displaced supercells: 1 s on 4 vCPUs (Intel Xeon).", "r²SCAN single point, 66 runs (spin-polarised): from 53 s (32 atoms, 36 k-points) to 3.5 min (40 atoms, 80 k-points) on 16 vCPUs (AMD EPYC), summing to 1.7 h.", "phono3py and FourPhonon, phonon Boltzmann transport with three-phonon scattering and randomly sampled four-phonon processes, after a fit of force constants to given forces (4 atoms, 3,375 three-phonon q-points): 97 s on 16 vCPUs (Intel Xeon).", "Together these used 28 vCPU-hours."]}}